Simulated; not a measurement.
{"formula": "CaAg6F12", "space_group": "P1", "property": "lattice thermal conductivity", "of": {"temperature_K": 300}, "method": {"name": "the phonons' Boltzmann equation with three-phonon, four-phonon and isotope scattering but none by spins, and wave-like tunnelling between branches, on forces from r²SCAN", "program": "The DFT code, phono3py 4.13 and FourPhonon 1.3, with our own scripts for the force constants", "known_error": "In our tests near 300 K, some in PBEsol, crystals that were too anharmonic for this method or had imaginary modes came out at 0.3 to 4 times the measured value."}, "notes": ["The crystal is taken as perfectly ordered, and any mixing of its elements on one kind of site, as in a solid solution, would usually lower the conductivity, and greatly if their masses differ widely.", "The forces are those of the ferrimagnetic state that was calculated, at 0 K. Heat that the spins carry is left out, and so is their scattering of phonons. That scattering would lower the lattice's part, above all where the spins are disordered. In our test at 300 K, MnF₂, MnO and MnTe, and NiO and Fe₂O₃ with a U, came out at 0.7 to 1.4 times their measured conductivities, but Cr₂O₃ at 3.4 times.", "An element's sites are numbered in the order in which the structure lists them.", "Wavevectors q are in the reciprocal axes of the conventional cell.", "The remaining notes are on the crystal's structure and ground state.", "The crystal's structure is within 0.1 Å of space group P-1.", "r²SCAN can choose the wrong magnetic order, or give one to a crystal that really has none."], "caution": "Some of these results are doubtful; see the notes after them.", "values": {"conductivity_W_per_m_K": null}, "structure": {"cell": {"a": 6.473, "b": 6.714, "c": 7.047, "alpha": 99.91, "beta": 99.01, "gamma": 103.01}, "sites": [["Ag", "1a", 0, 0, 0], ["Ag", "1a", 0.0827, 0.2409, 0.5606], ["Ag", "1a", 0.304, 0.5754, 0.0847], ["Ag", "1a", 0.5128, 0.1166, 0.2874], ["Ag", "1a", 0.7304, 0.4552, 0.811], ["Ag", "1a", 0.8181, 0.6992, 0.3748], ["Ca", "1a", 0.4081, 0.8475, 0.6866], ["F", "1a", 0.042, 0.7168, 0.0815], ["F", "1a", 0.0814, 0.9017, 0.5936], ["F", "1a", 0.2191, 0.2081, 0.2596], ["F", "1a", 0.299, 0.5397, 0.78], ["F", "1a", 0.4041, 0.6829, 0.3874], ["F", "1a", 0.415, 0.0167, 0.9838], ["F", "1a", 0.52, 0.1529, 0.592], ["F", "1a", 0.6007, 0.4914, 0.1129], ["F", "1a", 0.737, 0.799, 0.7822], ["F", "1a", 0.7868, 0.9888, 0.2921], ["F", "1a", 0.8487, 0.4387, 0.4873], ["F", "1a", 0.9696, 0.2631, 0.8943]], "relaxed_in": "r²SCAN", "starting_structure": "a calculated one from the Alexandria database"}, "ground_state": {"method": "r²SCAN", "program": "dft", "energy_above_hull_meV_per_atom": 44, "magnetic_order": "ferrimagnetic"}, "notes_on_the_results": {"notes": ["Those differ slightly, which adds to the error of any difference between the runs, and can by itself fail a check.", "The conductivity isn't settled, since at 300 K the calculated widths of its phonons are on average 22.6% of their frequencies, counting none as over 100%, and we trust this perturbation theory only up to 8%. Without four-phonon scattering, whose calculated rates are unsure once they are so high, the mean width would be 13.4%. The fitted force constants give no imaginary phonon.", "The solution itself came to 0.60 W/(m K), as a mean over directions. That and the figures below may be far off, and count as no values. In our tests, crystals that were too anharmonic mostly came out at 0.4 to 0.9 times their measured conductivities, but CuI at 4 times. The force constants were fitted to the forces in 292 randomly displaced supercells, without the long-range forces of Born charges, for which the crystal's gap in r²SCAN is too narrow.", "By direction, the solution came to 0.54 W/(m K) along a, 0.58 along b and 0.66 along c, and its principal values are 0.47, 0.60 and 0.74. The lowest lies 38° from the normal to b and c.", "The heat capacity is 2.49 MJ/(m³ K). In displacements as large as classical thermal motion's, the cubic forces are 28% of the harmonic ones. The strongest bonds set that figure, which says little of a loosely held atom. Over all the modes, most of which carry little heat, the phonons' widths are on average 22.6% of their frequencies, and would be 13.4% without four-phonon scattering. Four-phonon collisions make 41% of the scattering of those that carry the heat.", "Half of the heat is carried by phonons below 29 cm⁻¹, and nine tenths below 180, in a spectrum that reaches 486 and whose widest gap runs from 427 to 457. Half is carried by free paths of over 0.88 nm, in modes that hold 1.1% of the heat capacity. Half is carried by phonons that are faster than 1.3 km/s, and half by those that live longer than 0.71 ps. These medians follow whichever modes still carry the heat, so more scattering can raise them.", "By frequency, in steps of 50 cm⁻¹ from zero, the shares of the heat are 66, 13, 8, 5, 2 and 2%, with 3% above 300. By branch, counted from the lowest at each wavevector, the first 6 carry 22, 27, 12, 3, 2 and 2%, and the other 51 together 33%.", "These are the 8 modes with the largest shares of the heat on this mesh of 343 wavevectors, each with its number of equivalent wavevectors, its frequency, speed and lifetime, and their joint share: branch 2 at q = (0, 0, 1/7), ×2, 13 cm⁻¹, 2.0 km/s, 10 ps, 4.8%; branch 2 at q = (1/7, −1/7, 0), ×2, 17 cm⁻¹, 1.8 km/s, 6.1 ps, 2.7%; branch 1 at q = (1/7, 0, 0), ×2, 9 cm⁻¹, 1.7 km/s, 5.9 ps, 2.2%; branch 2 at q = (1/7, 0, 0), ×2, 13 cm⁻¹, 1.6 km/s, 6.3 ps, 2.1%; branch 3 at q = (1/7, 0, 0), ×2, 25 cm⁻¹, 2.9 km/s, 1.5 ps, 1.7%; branch 1 at q = (0, 0, 1/7), ×2, 8 cm⁻¹, 1.6 km/s, 5.1 ps, 1.6%; branch 1 at q = (0, 1/7, −1/7), ×2, 13 cm⁻¹, 1.7 km/s, 4.5 ps, 1.6%; branch 3 at q = (0, 0, 1/7), ×2, 29 cm⁻¹, 3.5 km/s, 1.0 ps, 1.6%. The modes nearest Γ also stand for the longer waves that the mesh misses, so their shares, and those of the lowest frequencies, depend on the mesh. The four-phonon rates are sampled at random, so the lifetime and share of a mode that is scattered mostly that way can be far off.", "It would be 17% higher without four-phonon scattering, the same with one isotope of each element, and the same by relaxation times, which treat every collision as resisting the flow. Tunnelling between modes gives 81% of it, or 0.49 W/(m K), which is left out of the shares of the heat above. Our own correction for the longest sound waves, which phono3py's mesh samples poorly, gives 3% of the conductivity. In grains of 100 nm, whose walls scatter every phonon, it is 0.60 W/(m K), or 100% as much. That includes 0.49 W/(m K) of tunnelling, which was calculated again with the walls' scattering added to the modes' widths. Of the heat in those grains, tunnelling aside, half is carried below 30 cm⁻¹ and nine tenths below 182, and the lowest three branches carry 59%. With tunnelling, the conductivity within such a grain is 0.54 W/(m K) along a, 0.58 along b and 0.65 along c. Tunnelling isn't calculated again for the mean values without four-phonon scattering and with one isotope of each element, but is held at 0.49 W/(m K).", "By the fitted force constants, the lowest optical mode at Γ is 38 cm⁻¹, with 66% of its kinetic energy on Ag (35% on Ag5 and 10% on Ag6) and 34% on F; and the lowest mode of the waves that double the cell, at q = (0, 1/2, 0), is 16 cm⁻¹, with 57% of its kinetic energy on Ag (27% on Ag5 and 16% on Ag4) and 42% on F (12% on F6). Under 40 cm⁻¹ the fit can be off by tens of cm⁻¹, and can hide a weak instability. A mode can be low because its atoms are heavy, so these shares needn't show which atom is held most loosely.", "At 300 K its phonons are strongly damped. Heat then also shifts their frequencies, which is left out, and can change the value by a third or more.", "In its harmonic spectrum, by frozen waves, a mode at Γ or on the zone's boundary is too soft, beside the calculation's noise, to be sure of its frequency or that it's real.", "The remaining notes are on the crystal's structure and ground state.", "The crystal's relaxation moved far from the starting structure.", "The crystal's relaxation began in space group R-3 with 19 atoms in the primitive cell, and didn't keep that symmetry.", "Without a U, the gap in r²SCAN of a compound with moments on an open d shell can be several times too narrow."]}, "run_times": {"this_property": ["Drawing of randomly displaced supercells: 7 s on 4 vCPUs (AMD EPYC).", "r²SCAN single point, 296 runs (spin-polarised): from 28 s (57 atoms, 18 k-points) to 6.1 min (95 atoms, 24 k-points) on 16 vCPUs, summing to 7.8 h.", "r²SCAN single point, 4 runs (spin-polarised): from 4.5 min (57 atoms, 24 k-points) to 16 min (95 atoms, 16 k-points) on 16 vCPUs (AMD EPYC), summing to 47 min.", "phono3py and FourPhonon, phonon Boltzmann transport with three-phonon scattering and randomly sampled four-phonon processes, after a fit of force constants to given forces (19 atoms, 343 three-phonon q-points): 39 min on 32 vCPUs (AMD EPYC).", "Together these used 158 vCPU-hours."]}}